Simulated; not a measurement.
{"step": "CH2NH2* → CHNH2* + H*", "face": "CoSi(100)", "about": "Part of a network of reactions for the thermal atomic layer deposition of CoSi on itself. The slab was cut from the crystal at rev-vdW-DF2's lattice (a = 4.419 Å), and is 7.5 Å thick, with its lowest 50% of atoms held and Co and Si outermost. In rev-vdW-DF2 it had the lowest surface energy, by only 1 to 3%, of 29 endings of 6 low-index faces that aren't polar, each in its smallest cell, at chemical potentials midway between those of the film's equilibria with its two neighbouring solids. In rev-vdW-DF2's tests of this slab with Cl, CO and an adatom, a finer k-mesh than the energies' moved an energy of adsorption by up to 0.008 eV (0.5%), a wider cell (where the site was the same) by 0.005 eV (0.3%), and more held layers by 0.01 eV (0.7%), where the percentages are of those energies' mean size. The clean slab has no moment in rev-vdW-DF2, but r²SCAN+rVV10 has a magnetic state that is 20 meV an atom lower, which isn't used.", "method": "Plane-wave PAW DFT in our DFT code. rev-vdW-DF2 made the structures and vibrations, from starts that learned potentials proposed, and r²SCAN+rVV10, optB88-vdW and RPBE are single points on those structures. optB88-vdW is close kin to rev-vdW-DF2, so their agreement shows little, and RPBE has no dispersion, so it binds large fragments too weakly. A star marks what is adsorbed. Each fragment is alone in its cell on a clean face, where a film that grows is crowded and rough. Energies are electronic, with no zero-point energy unless they say so. The slab is Co48Si48, with its lowest 48 atoms held, in a cell of 1.17 nm² by 25 Å, with a dipole correction. Its k-mesh is 2×2 shifted for structures and 3×3 for energies, which are extrapolated from a Gaussian smearing of 0.2 eV. Each energy had a search for lower electronic states. rev-vdW-DF2's also tested for a magnet, and the other methods have spin only where it found one. Wavenumbers are with the slab held still, so by the reduced mass the stretch of a bond to one of its atoms is too low, by up to about half where that atom is much the lighter. Reactants and products are each at their lowest found, and apart, from runs that aren't among those timed here. Atoms count as bonded within 1.22 times the sum of their covalent radii plus 0.1 Å, and hollows of different stacking aren't told apart.", "search": "The learned potential PET-MAD began 18 scans and 40 guesses with the bonds half made, and refined the lowest, which it also tried at 24 other places. Another learned potential climbed from 32 copies of the lowest tops. DFT tried 3 of the lowest paths, and a lower one may exist. Moves between sites and conformers are taken to be faster than the step. One calculator jumped between all these structures, which is the likely cause of any warning on its trajectory's energy.", "known_errors": ["Against 15 barriers of small molecules on Ru, Rh, Ir and NiAl, derived from measurements (three are those of functionals that match molecular beams, one of them RPBE), the mean absolute error was 0.41 eV (46% of the mean size) in rev-vdW-DF2, 0.50 (55%) in r²SCAN+rVV10, 0.35 (39%) in optB88-vdW and 0.16 (18%) in RPBE. On average rev-vdW-DF2 put the 7 from the gas 0.56 eV (77%) too low, the 5 splittings on the surface 0.29 eV (31%) too low and the 3 recombinations 0.28 eV (22%) too high. In rev-vdW-DF2, 29 differences between them of over 0.2 eV (0.87 on average) were 58% off, and 86% had the right sign. So rev-vdW-DF2 missed our pass mark (0.2 eV and 25%, with differences under 50% off and 85% right in sign). RPBE met it. Trends between faces are barely tested. No measured case had a halogen, a precursor or a large ligand, or was on Mo or a silicide.", "A random 162 steps were searched again on PET-MAD alone, about three times as hard and from another seed. In rev-vdW-DF2 its top was over 0.1 eV lower (about 14% of a typical barrier) in 24, and that much higher in 11. Only 10 of the lower ones were converged saddles that lead to the products, and those were at most 0.5 eV lower.", "As a test of the program alone, VASP made r²SCAN+rVV10 single points on the same structures for 1099 steps of smaller fragments without spin. Its barriers differed from our DFT code's by a mean 0.004 eV (0.6% of their mean size), and by at most 0.03."], "outcome": "The top is a saddle that was converged on DFT's forces, with a negative curvature along its mode. DFT relaxations from its two sides gave the structures before and after it. Those could stop at 0.05 eV/Å, so either may be a shelf and no true minimum.", "top_above_the_reactants_eV": {"rev-vdW-DF2": 0.99, "r²SCAN+rVV10": 1.06, "optB88-vdW": 1.07, "RPBE": 1.02, "range": "0.08 eV, 8% of their mean size (0.08 eV without RPBE)"}, "reaction_energy_eV": {"rev-vdW-DF2": 0.27, "r²SCAN+rVV10": 0.24, "optB88-vdW": 0.35, "RPBE": 0.38, "range": "0.14 eV, 45% of their mean size (0.11 eV without RPBE)", "signs": "agree"}, "rates": {"about": "By transition-state theory, at kT/h over the highest in free energy of the top and the two sides, with no tunnelling, diffusion or count of equivalent paths. Where two fragments meet, a constant is per site, and is to be multiplied by both coverages. The adsorbate's atoms vibrate harmonically on a rigid slab, with imaginary modes and those under 50 cm⁻¹ raised to that, which understates the entropy of what is loosely bound.", "°C": [200, 300, 400], "forward": {"rev-vdW-DF2_zero_point_change_to_the_top_eV": -0.19, "rev-vdW-DF2_prefactor_over_the_top_at_300_°C_per_s": "5.4e+13", "log10_rate_constant_per_s": {"rev-vdW-DF2": [5.0, 6.6, 7.8], "r²SCAN+rVV10": [4.3, 6.0, 7.3], "optB88-vdW": [4.2, 6.0, 7.2], "RPBE": [4.7, 6.4, 7.6], "range": [0.8, 0.6, 0.6], "range_without_RPBE": [0.8, 0.6, 0.6]}}, "backward": {"rev-vdW-DF2_zero_point_change_to_the_top_eV": -0.04, "rev-vdW-DF2_prefactor_over_the_top_at_300_°C_per_s": "9.0e+13", "log10_rate_constant_per_s": {"rev-vdW-DF2": [6.6, 7.9, 8.9], "r²SCAN+rVV10": [5.5, 7.1, 8.2], "optB88-vdW": [6.6, 8.0, 8.9], "RPBE": [7.5, 8.7, 9.6], "range": [2.0, 1.6, 1.4], "range_without_RPBE": [1.1, 0.9, 0.7]}}}, "in_rev-vdW-DF2": {"apart": {"CH2NH2*": "C to 1 Si; N to 1 Co", "CHNH2*": "C to 1 Co and 1 Si; N to 1 Co", "H*": "H to 1 Co and 1 Si"}, "along_the_path": {"before": {"eV_against_the_top_on_the_structures_mesh": -0.15, "parting_C1–H3_Å": 1.17, "bonded": "C to 1 Co; H to 1 Co"}, "top": {"eV_against_the_top_on_the_structures_mesh": 0.0, "parting_C1–H3_Å": 1.62, "bonded": "C to 1 Co; H to 1 Co"}, "after": {"eV_against_the_top_on_the_structures_mesh": -0.08, "parting_C1–H3_Å": 2.2, "bonded": "C to 1 Co; H to 1 Co"}}, "at_the_top": {"bonds_to_the_slab_Å": {"C1–Co(s)": [1.85], "H3–Co(s)": [1.52]}, "own_bonds_Å": {"C1–H2": 1.1, "C1–N4": 1.33, "N4–H5": 1.02, "N4–H6": 1.02}, "bader_charge_e": 0.07, "bader_charges_e": {"C1": 0.42, "H2": 0.05, "H3": -0.07, "N4": -1.15, "H5": 0.4, "H6": 0.41}, "work_function_eV": {"clean": 4.79, "with_it": 3.89}, "d_band_centre_of_the_bonded_atoms_when_clean_eV": -1.05, "largest_move_of_a_slab_atom_Å": 0.22, "wavenumbers_cm-1": "590i 74 101 170 301 443 497 548 623 977 1076 1320 1364 1585 1853 2983 3356 3505", "structure_Å": "C1 0.00 0.00 1.84; H2 -0.67 0.68 2.38; H3 -0.89 -1.28 1.42; N4 1.09 -0.28 2.54; H5 1.26 0.12 3.47; H6 1.83 -0.86 2.13; Co(s) -0.42 -0.60 0.14"}}, "run_times": ["a search for a fragment's poses with the learned potential PET-MAD (102 atoms): 333 s on 16 vCPUs (AMD EPYC).", "a search for a step's saddles with the learned potential PET-MAD (102 atoms): 1,685 s on 16 vCPUs (AMD EPYC).", "rev-vdW-DF2 search for a saddle and its ends in our DFT code, with the learned potential PET-MAD choosing the steps (102 atoms): 1,288 s on 16 vCPUs (AMD EPYC).", "rev-vdW-DF2 relaxation of a slab in our DFT code (96 atoms): 26 s on 16 vCPUs (AMD EPYC).", "rev-vdW-DF2 single point on a slab in our DFT code, with a search for lower electronic states, 3 runs (96 to 102 atoms): 18 to 687 s each on 16 vCPUs (AMD EPYC).", "r²SCAN+rVV10 single point on a slab in our DFT code, with a search for lower electronic states, 2 runs (96 to 102 atoms): 155 to 173 s each on 16 vCPUs (AMD EPYC).", "optB88-vdW single point on a slab in our DFT code, with a search for lower electronic states, 2 runs (96 to 102 atoms): 42 to 87 s each on 16 vCPUs (AMD EPYC).", "RPBE single point on a slab in our DFT code, with a search for lower electronic states, 2 runs (96 to 102 atoms): 36 to 79 s each on 16 vCPUs (AMD EPYC).", "searches for saddles and their ends with a learned potential, and not DFT (102 atoms): 21 s on one shared H100.", "rev-vdW-DF2 force constants of an adsorbate by finite differences in our DFT code (102 atoms): 836 s on 16 vCPUs (AMD EPYC)."]}